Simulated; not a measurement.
{"formula": "Rb3SbSe4", "space_group": "Pnma", "property": "electric field gradients and quadrupole couplings", "method": {"name": "r²SCAN+rVV10", "program": "dft", "known_error": "In our tests on 74 crystals, 83 quadrupole couplings of various elements lay typically 10% from the measured ones, and within 25% four times in five, though small ones can be far off."}, "notes": ["The gradients are for atoms at rest. Vzz is the tensor's principal value of largest size. A coupling is the size of eQVzz/h, for the isotope's tabulated quadrupole moment Q (Stone, IAEA, INDC(NDS)-0833, 2021). A site's number counts its element's sites in the structure's order.", "Spin–orbit coupling is left out, which can move the gradients at and beside Sb. In our tests it moved some heavy elements' by next to nothing, and Bi's in Bi₂Se₃ by over half.", "The remaining notes are on the crystal's structure and ground state.", "The gap in r²SCAN+rVV10 is typically 20 to 30% too narrow, by our tests."], "caution": "Some of these results are doubtful; see the notes after them.", "structure": {"cell": {"a": 9.85, "b": 11.433, "c": 10.134}, "sites": [["Rb", "4c", 0.1382, 0.25, 0.0884], ["Rb", "8d", 0.0587, 0.5441, 0.3028], ["Sb", "4c", 0.2213, 0.25, 0.5221], ["Se", "4c", -0.0046, 0.25, 0.4099], ["Se", "4c", 0.1847, 0.25, 0.764], ["Se", "8d", 0.1521, 0.5698, 0.9639]], "relaxed_in": "r²SCAN+rVV10", "starting_structure": "a calculated one from the Materials Project"}, "values": {"sites": {"Rb1": {"Vzz_1e21_V_per_m2": -2.69, "asymmetry": 0.56, "isotope": "87Rb", "quadrupole_coupling_size_MHz": 8.68, "highest_NQR_line_MHz": 4.57}, "Rb2": {"Vzz_1e21_V_per_m2": 3.48, "asymmetry": 0.49, "isotope": "87Rb", "quadrupole_coupling_size_MHz": 11.2, "highest_NQR_line_MHz": 5.84}, "Sb": {"Vzz_1e21_V_per_m2": -3.5, "asymmetry": 0.87, "Vzz_axis": "along b", "isotope": "121Sb", "quadrupole_coupling_size_MHz": 45.9, "highest_NQR_line_MHz": 12.4}, "Se1": {"Vzz_1e21_V_per_m2": 42.7, "asymmetry": 0.01}, "Se2": {"Vzz_1e21_V_per_m2": 44.5, "asymmetry": 0.02}, "Se3": {"Vzz_1e21_V_per_m2": 46.4, "asymmetry": 0.03}}}, "ground_state": {"method": "r²SCAN+rVV10", "program": "dft", "energy_above_hull_meV_per_atom": 0, "magnetic_order": "none"}, "notes_on_the_results": {"notes": ["By Löwdin's projections, Sb's p orbital along the axis of Vzz holds 0.90 electrons, and the two across it 0.88 each on average. These counts move charge from anions to cations, so they compare only between sites with like neighbours, and to about 0.03 electron. In our tests an imbalance of under 0.2 electron followed the gradient poorly.", "Where the asymmetry is near 1, Vzz's sign and axis say little."]}, "run_times": {"this_property": ["r²SCAN+rVV10 single point with electric field gradients (32 atoms, 36 k-points): 29 s on 16 vCPUs (AMD EPYC).", "r²SCAN+rVV10 single point (32 atoms, 36 k-points): 53 s on 16 vCPUs (AMD EPYC).", "Together these used 22 vCPU-minutes."]}}